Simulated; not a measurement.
{"material": "amorphous Ti₀.₉Sc₀.₁O₁.₉₅ on monolayer WSe₂", "family": "amorphous insulators on monolayer channels", "design": {"channel": "WSe2", "host": "Ti", "guest": "Sc", "share": 0.1, "nitrogen": 0}, "what": "one periodic stack of amorphous Ti₀.₉Sc₀.₁O₁.₉₅ and monolayer WSe₂, with two interfaces", "formula": "Sc4Ti38W12H8O86Se24", "method": "A stack is periodic, with one perfect trigonal prismatic sheet of 12 formula units between the two faces of a film of the insulator. The film was melted and quenched alone by the learned potential PET-MAD, with every mass set to 25 u, and four hydrogens on each face, which extra anions balance (two H₂O in an oxide). Restraints kept it within 21 Å, the anions apart, and each hydrogen on an anion near its face. That potential, with D3's dispersion, laid the sheet on the film and set the stack's height. Then r²SCAN+rVV10 relaxed its atoms for up to about eight steps at Γ, and r²SCAN at one other k-point lined up the sheet and the film's middle by the potentials at their atoms. The insulator's edges are medians over 6 cells of the glass alone, which PET-MAD quenched and r²SCAN relaxed. They are from PBE0 with 1/ε∞ of exact exchange, in one snapshot of PET-MAD's zero-point and 300 K vibrations. The sheet is cut from the 2H crystal, as r²SCAN+rVV10 relaxes that. Its edges are the free sheet's in HSE06, each moved as spin–orbit coupling moves r²SCAN's. The code is our DFT code, but for the crystal, the spin–orbit shifts and the glass's ε∞, which are VASP's.", "check_against_measurements": {"summary": "This method failed its check, against 20 barriers for holes by photoemission on MoS₂ and WS₂ of one or more layers. A change of insulator was 1.31 eV off (root mean square), where 0.5 was allowed and predicting no change gives 1.28. The values were 1.0 eV off, and the worst, one each of TiO₂ and ZnO, 2.5 eV. Three changes of channel on silica were 0.95 eV off, against 0.57. Six conduction edges by internal photoemission were from 0.4 eV too low to 1.4 eV too high. These figures are from before hydrogen was tethered to the anions in the melt. The channel's gap, which the barrier for electrons subtracts, is unchecked, as are the density, the permittivity and the bonds.", "properties": {}}, "caveats": ["The barriers rest on the dipoles of the film's faces, which the potential and the assumed amount of hydrogen set, and the standard errors leave that out. The potential feels no long-range field, and nothing keeps a film unpolarised. So a stack's barriers are for the film's middle, between faces whose own can differ by 2 eV. An insulator that is grown on a sheet may meet it quite differently, and its screening of the sheet's gap isn't included.", "A stack has a gap if r²SCAN gives it over 0.3 eV at its one k-point. The others are averaged in, and the mean is unsound if they are the majority.", "By our own rule, a cell is partly crystallised if its cations' strongest Bragg peak is over half a perfect crystal's. Glassy ones have 0.15 to 0.4 of it, and some lie between.", "The hybrid's gaps of these glasses can miss those of real films by about 2 eV either way. Silica's is 9.9 eV against a measured 8.9 (Afanas'ev and Stesmans, 2000).", "The quick quench leaves defects in some films, such as molecules of water, or silicon with under four anions."], "this_stack": {"electron_barrier_ev": -0.387, "hole_barrier_ev": 3.39, "r2scan_gap_at_one_k_point_ev": 1.01}, "mean_of_all_stacks": {"electron_barrier_ev": -0.298, "hole_barrier_ev": 3.301, "percent_with_a_gap": 100.0}, "partly_crystallised": false, "strongest_bragg_peak_of_the_cations": 0.212, "closest_pair_across_without_hydrogen": {"atoms": "Se–O", "angstrom": 3.14}, "hydrogens_on_no_anion": 0, "quench_ps": 14.1, "structure_from_learned_potential": {"lattice_angstrom": [[11.424, 0.0, 0.0], [-5.712, 9.894, 0.0], [0.0, 0.0, 22.372]], "sites_fractional": [["W", 0.1831, 0.6744, 0.0559], ["Se", 0.8492, 0.3407, 0.9818], ["Se", 0.85, 0.3416, 0.1295], ["W", 0.3489, 0.0086, 0.0564], ["Se", 0.017, 0.6766, 0.9824], ["Se", 0.0166, 0.675, 0.1299], ["W", 0.1827, 0.1746, 0.0564], ["Se", 0.8495, 0.8419, 0.9814], ["Se", 0.8487, 0.843, 0.1295], ["W", 0.3489, 0.5078, 0.056], ["Se", 0.0165, 0.1743, 0.9815], ["Se", 0.0155, 0.1744, 0.1305], ["W", 0.5163, 0.8419, 0.0558], ["Se", 0.1827, 0.5078, 0.9814], ["Se", 0.1822, 0.5077, 0.1302], ["W", 0.5148, 0.3411, 0.0567], ["Se", 0.1828, 0.0085, 0.9819], ["Se", 0.1825, 0.0079, 0.1309], ["W", 0.6824, 0.6757, 0.0559], ["Se", 0.349, 0.3411, 0.9818], ["Se", 0.3491, 0.3421, 0.1308], ["W", 0.8493, 0.009, 0.0555], ["Se", 0.5155, 0.6749, 0.9814], ["Se", 0.516, 0.6752, 0.1297], ["W", 0.6828, 0.1746, 0.0562], ["Se", 0.3491, 0.8418, 0.9821], ["Se", 0.3496, 0.8414, 0.1299], ["W", 0.8495, 0.5079, 0.0561], ["Se", 0.516, 0.1753, 0.9826], ["Se", 0.5162, 0.175, 0.1309], ["W", 0.0162, 0.843, 0.0563], ["Se", 0.6812, 0.5077, 0.9826], ["Se", 0.6832, 0.509, 0.1303], ["W", 0.0161, 0.3407, 0.0557], ["Se", 0.6827, 0.0088, 0.9815], ["Se", 0.6824, 0.0078, 0.1305], ["Sc", 0.1954, 0.4646, 0.383], ["O", 0.1865, 0.4681, 0.5474], ["Ti", 0.213, 0.2848, 0.8014], ["Ti", 0.4677, 0.2244, 0.7713], ["Ti", 0.1598, 0.9714, 0.7762], ["O", 0.2335, 0.9139, 0.8387], ["O", 0.0033, 0.9741, 0.7895], ["O", 0.0796, 0.8154, 0.3569], ["O", 0.2989, 0.2182, 0.5848], ["O", 0.6041, 0.2114, 0.7194], ["O", 0.2087, 0.1386, 0.3863], ["O", 0.2871, 0.1717, 0.8069], ["Ti", 0.6713, 0.6368, 0.5587], ["O", 0.5996, 0.0694, 0.2713], ["O", 0.6399, 0.2244, 0.3769], ["O", 0.4174, 0.5228, 0.3753], ["O", 0.1624, 0.0247, 0.6885], ["O", 0.3135, 0.9019, 0.6422], ["Ti", 0.1979, 0.6175, 0.5079], ["O", 0.8487, 0.4587, 0.7478], ["O", 0.5677, 0.5907, 0.2696], ["Sc", 0.7828, 0.4934, 0.4793], ["O", 0.0507, 0.2186, 0.8351], ["O", 0.8493, 0.5031, 0.8685], ["O", 0.9692, 0.0966, 0.3299], ["O", 0.0756, 0.4816, 0.4513], ["Ti", 0.3111, 0.746, 0.3018], ["O", 0.9385, 0.7054, 0.4612], ["O", 0.511, 0.8926, 0.8531], ["Ti", 0.786, 0.2179, 0.5651], ["Ti", 0.023, 0.3237, 0.5006], ["Sc", 0.056, 0.5976, 0.7296], ["Ti", 0.247, 0.2077, 0.6652], ["O", 0.5473, 0.0, 0.4967], ["O", 0.8426, 0.2045, 0.4814], ["Ti", 0.3775, 0.9164, 0.8057], ["O", 0.8136, 0.3563, 0.2588], ["O", 0.7916, 0.5727, 0.5706], ["O", 0.3584, 0.1713, 0.4849], ["O", 0.8625, 0.9902, 0.4514], ["O", 0.9485, 0.2667, 0.589], ["O", 0.1611, 0.617, 0.3453], ["O", 0.7855, 0.0098, 0.8305], ["O", 0.8822, 0.4146, 0.5286], ["O", 0.9187, 0.0061, 0.6222], ["Ti", 0.934, 0.9972, 0.54], ["O", 0.2889, 0.7261, 0.7812], ["Ti", 0.9181, 0.5261, 0.5989], ["O", 0.4013, 0.2787, 0.7037], ["O", 0.8706, 0.5072, 0.3943], ["Ti", 0.6339, 0.8925, 0.7834], ["O", 0.676, 0.4597, 0.3113], ["Ti", 0.4956, 0.0315, 0.6774], ["O", 0.4689, 0.5983, 0.5493], ["O", 0.7685, 0.9518, 0.722], ["O", 0.1802, 0.7487, 0.4531], ["Ti", 0.7417, 0.6391, 0.2899], ["O", 0.3836, 0.6294, 0.6754], ["O", 0.8891, 0.7205, 0.2397], ["O", 0.4999, 0.1192, 0.8344], ["O", 0.813, 0.8053, 0.5337], ["O", 0.3242, 0.3783, 0.4844], ["Ti", 0.3528, 0.6123, 0.7589], ["Ti", 0.7854, 0.2895, 0.694], ["O", 0.5193, 0.425, 0.5784], ["O", 0.4496, 0.8454, 0.3504], ["O", 0.1554, 0.4844, 0.7342], ["O", 0.6528, 0.5859, 0.4771], ["Ti", 0.4895, 0.2141, 0.4233], ["O", 0.8042, 0.6827, 0.7929], ["Ti", 0.4769, 0.2536, 0.5547], ["O", 0.0741, 0.6525, 0.5506], ["Ti", 0.1913, 0.1689, 0.4665], ["O", 0.3572, 0.2947, 0.2867], ["Ti", 0.0709, 0.3473, 0.6807], ["O", 0.7187, 0.1205, 0.6474], ["Ti", 0.1371, 0.8599, 0.6552], ["O", 0.5328, 0.9054, 0.6251], ["O", 0.61, 0.301, 0.4939], ["O", 0.0722, 0.1821, 0.5264], ["O", 0.1018, 0.8046, 0.7412], ["O", 0.6499, 0.7613, 0.6204], ["O", 0.3528, 0.7472, 0.5547], ["O", 0.0821, 0.2665, 0.4274], ["O", 0.012, 0.6687, 0.6558], ["O", 0.2785, 0.9353, 0.5239], ["O", 0.3246, 0.464, 0.8051], ["O", 0.5307, 0.9471, 0.741], ["Sc", 0.8065, 0.7851, 0.4397], ["O", 0.9827, 0.4454, 0.6615], ["Ti", 0.764, 0.5124, 0.8024], ["O", 0.1571, 0.0399, 0.2759], ["Ti", 0.1636, 0.1945, 0.3153], ["Ti", 0.4871, 0.4353, 0.3207], ["Ti", 0.2238, 0.9681, 0.3258], ["O", 0.1704, 0.3542, 0.3119], ["O", 0.7757, 0.7333, 0.3559], ["O", 0.6996, 0.0329, 0.3898], ["Ti", 0.9269, 0.0878, 0.7811], ["O", 0.3311, 0.6211, 0.4505], ["Ti", 0.0516, 0.6674, 0.3975], ["O", 0.7594, 0.0099, 0.5507], ["Ti", 0.4663, 0.7206, 0.6109], ["Ti", 0.3292, 0.4077, 0.5632], ["O", 0.3964, 0.053, 0.3711], ["Ti", 0.68, 0.9646, 0.4691], ["Ti", 0.468, 0.5922, 0.4507], ["O", 0.8968, 0.2929, 0.3561], ["O", 0.2185, 0.3541, 0.6369], ["O", 0.0761, 0.9815, 0.4855], ["O", 0.0556, 0.8707, 0.587], ["Ti", 0.7865, 0.3652, 0.3405], ["O", 0.5353, 0.7134, 0.7797], ["Ti", 0.417, 0.9372, 0.5568], ["O", 0.5834, 0.3874, 0.8032], ["O", 0.9095, 0.2312, 0.7262], ["O", 0.3658, 0.0256, 0.7419], ["O", 0.2731, 0.8734, 0.2746], ["Ti", 0.7454, 0.9572, 0.6387], ["O", 0.1275, 0.2248, 0.7272], ["O", 0.3688, 0.6671, 0.249], ["O", 0.6077, 0.7822, 0.4534], ["Ti", 0.9033, 0.149, 0.3876], ["O", 0.4992, 0.3561, 0.3949], ["O", 0.7554, 0.3444, 0.6209], ["O", 0.4984, 0.1236, 0.5977], ["Ti", 0.0927, 0.8265, 0.5127], ["Ti", 0.5525, 0.0306, 0.3482], ["H", 0.8861, 0.3375, 0.2523], ["H", 0.9681, 0.8046, 0.2509], ["H", 0.6609, 0.1601, 0.2564], ["H", 0.4391, 0.6429, 0.2554], ["H", 0.5667, 0.9651, 0.8804], ["H", 0.8884, 0.5701, 0.8998], ["H", 0.4993, 0.1441, 0.8757], ["H", 0.8699, 0.7786, 0.7892]]}, "structure_after_r2scan": {"lattice_angstrom": [[11.424, 0.0, 0.0], [-5.712, 9.894, 0.0], [0.0, 0.0, 22.372]], "sites_fractional": [["W", 0.205, 0.7254, 0.0507], ["Se", 0.8713, 0.3922, 0.9761], ["Se", 0.8729, 0.3943, 0.1252], ["W", 0.3706, 0.0588, 0.0518], ["Se", 0.0384, 0.7269, 0.9762], ["Se", 0.0389, 0.7259, 0.1252], ["W", 0.2053, 0.226, 0.0517], ["Se", 0.8718, 0.8931, 0.9761], ["Se", 0.8719, 0.8933, 0.1259], ["W", 0.3715, 0.5593, 0.0512], ["Se", 0.0387, 0.2258, 0.9771], ["Se", 0.038, 0.2264, 0.1261], ["W", 0.5382, 0.8926, 0.0515], ["Se", 0.2055, 0.5591, 0.9757], ["Se", 0.2044, 0.5591, 0.1255], ["W", 0.5376, 0.3931, 0.0512], ["Se", 0.2051, 0.0601, 0.9766], ["Se", 0.2045, 0.059, 0.1265], ["W", 0.7056, 0.7262, 0.0511], ["Se", 0.3706, 0.3922, 0.9764], ["Se", 0.3718, 0.3934, 0.1264], ["W", 0.8718, 0.0592, 0.0512], ["Se", 0.5386, 0.726, 0.9766], ["Se", 0.5389, 0.726, 0.1259], ["W", 0.7055, 0.2267, 0.0516], ["Se", 0.3714, 0.8932, 0.9772], ["Se", 0.3711, 0.8916, 0.1262], ["W", 0.8713, 0.5593, 0.0506], ["Se", 0.5379, 0.2258, 0.9776], ["Se", 0.5382, 0.2265, 0.1263], ["W", 0.0383, 0.8934, 0.0511], ["Se", 0.7042, 0.5593, 0.976], ["Se", 0.7046, 0.5587, 0.1255], ["W", 0.0386, 0.3932, 0.0507], ["Se", 0.7052, 0.0601, 0.9771], ["Se", 0.7053, 0.0596, 0.1261], ["Sc", 0.1889, 0.4493, 0.385], ["O", 0.1747, 0.4495, 0.5472], ["Ti", 0.2094, 0.273, 0.8056], ["Ti", 0.4665, 0.2141, 0.7747], ["Ti", 0.1602, 0.9617, 0.7802], ["O", 0.2296, 0.9048, 0.8425], ["O", 0.0057, 0.9708, 0.791], ["O", 0.0741, 0.7935, 0.359], ["O", 0.2913, 0.2064, 0.5876], ["O", 0.5954, 0.1943, 0.7201], ["O", 0.2048, 0.1355, 0.3901], ["O", 0.287, 0.1628, 0.8096], ["Ti", 0.6664, 0.6233, 0.5619], ["O", 0.5827, 0.0477, 0.2737], ["O", 0.6298, 0.2054, 0.3788], ["O", 0.4105, 0.5046, 0.3774], ["O", 0.1596, 0.0135, 0.6903], ["O", 0.3063, 0.8867, 0.6462], ["Ti", 0.1938, 0.6054, 0.5099], ["O", 0.8302, 0.4335, 0.7457], ["O", 0.5585, 0.5722, 0.2719], ["Sc", 0.7739, 0.4757, 0.4807], ["O", 0.045, 0.2101, 0.837], ["O", 0.9148, 0.5858, 0.838], ["O", 0.9644, 0.0816, 0.3343], ["O", 0.0669, 0.4722, 0.4521], ["Ti", 0.305, 0.7268, 0.3025], ["O", 0.9313, 0.6868, 0.4641], ["O", 0.516, 0.8874, 0.8563], ["Ti", 0.7773, 0.2034, 0.5658], ["Ti", 0.0123, 0.3137, 0.5018], ["Sc", 0.0389, 0.585, 0.7377], ["Ti", 0.2423, 0.1965, 0.6688], ["O", 0.5396, 0.9842, 0.4987], ["O", 0.8316, 0.1886, 0.4822], ["Ti", 0.3771, 0.9075, 0.8114], ["O", 0.7862, 0.3141, 0.2592], ["O", 0.7854, 0.5582, 0.5727], ["O", 0.3509, 0.1565, 0.4877], ["O", 0.8535, 0.9736, 0.4536], ["O", 0.9378, 0.2503, 0.5889], ["O", 0.1552, 0.5991, 0.3471], ["O", 0.7832, 0.9975, 0.8331], ["O", 0.8768, 0.4009, 0.5298], ["O", 0.9122, 0.9909, 0.6242], ["Ti", 0.9255, 0.9855, 0.5416], ["O", 0.292, 0.7206, 0.79], ["Ti", 0.9138, 0.5148, 0.6019], ["O", 0.3983, 0.2665, 0.706], ["O", 0.8604, 0.4884, 0.3955], ["Ti", 0.6311, 0.8816, 0.787], ["O", 0.6715, 0.4442, 0.3113], ["Ti", 0.4856, 0.0146, 0.6811], ["O", 0.4617, 0.5818, 0.5544], ["O", 0.7634, 0.9407, 0.7242], ["O", 0.1737, 0.7328, 0.4562], ["Ti", 0.734, 0.6253, 0.2909], ["O", 0.3758, 0.6204, 0.681], ["O", 0.8754, 0.7193, 0.2394], ["O", 0.498, 0.1086, 0.8364], ["O", 0.8069, 0.7895, 0.5362], ["O", 0.3198, 0.365, 0.4869], ["Ti", 0.3497, 0.6043, 0.7648], ["Ti", 0.7778, 0.2707, 0.6944], ["O", 0.5133, 0.4085, 0.58], ["O", 0.4364, 0.8257, 0.3547], ["O", 0.1465, 0.4804, 0.742], ["O", 0.6454, 0.5704, 0.4802], ["Ti", 0.4796, 0.1969, 0.4251], ["O", 0.7593, 0.6445, 0.7529], ["Ti", 0.4699, 0.2374, 0.5571], ["O", 0.0692, 0.6373, 0.555], ["Ti", 0.1839, 0.1548, 0.4694], ["O", 0.3521, 0.2755, 0.289], ["Ti", 0.0721, 0.3456, 0.6869], ["O", 0.7129, 0.1054, 0.6486], ["Ti", 0.1299, 0.846, 0.6583], ["O", 0.5253, 0.8906, 0.628], ["O", 0.602, 0.2817, 0.4961], ["O", 0.0632, 0.1664, 0.5284], ["O", 0.0985, 0.7944, 0.7438], ["O", 0.6437, 0.7479, 0.6236], ["O", 0.347, 0.7316, 0.5579], ["O", 0.0721, 0.2557, 0.431], ["O", 0.9976, 0.6536, 0.6611], ["O", 0.2726, 0.92, 0.5268], ["O", 0.3216, 0.452, 0.8071], ["O", 0.5246, 0.9333, 0.744], ["Sc", 0.802, 0.7692, 0.4422], ["O", 0.9808, 0.4346, 0.663], ["Ti", 0.7579, 0.5096, 0.7939], ["O", 0.1483, 0.0199, 0.2793], ["Ti", 0.1575, 0.1779, 0.3168], ["Ti", 0.4815, 0.4178, 0.322], ["Ti", 0.2175, 0.9435, 0.3244], ["O", 0.1654, 0.3374, 0.3147], ["O", 0.763, 0.7089, 0.36], ["O", 0.6909, 0.0152, 0.3911], ["Ti", 0.9242, 0.077, 0.7837], ["O", 0.324, 0.6016, 0.4533], ["Ti", 0.0442, 0.6448, 0.4], ["O", 0.7511, 0.9922, 0.5526], ["Ti", 0.4598, 0.706, 0.6154], ["Ti", 0.3228, 0.3927, 0.5664], ["O", 0.385, 0.0359, 0.3727], ["Ti", 0.6716, 0.9462, 0.4703], ["Ti", 0.4609, 0.571, 0.4528], ["O", 0.8896, 0.2787, 0.3574], ["O", 0.2148, 0.3465, 0.6401], ["O", 0.0681, 0.9651, 0.4871], ["O", 0.0492, 0.8528, 0.5892], ["Ti", 0.7737, 0.3453, 0.3405], ["O", 0.5323, 0.7025, 0.7842], ["Ti", 0.412, 0.9221, 0.559], ["O", 0.5854, 0.3732, 0.8093], ["O", 0.9076, 0.2216, 0.7279], ["O", 0.3592, 0.0127, 0.7464], ["O", 0.2663, 0.8524, 0.2729], ["Ti", 0.7388, 0.9431, 0.6407], ["O", 0.1286, 0.2191, 0.7306], ["O", 0.3649, 0.6472, 0.2523], ["O", 0.6, 0.7652, 0.4564], ["Ti", 0.8948, 0.1357, 0.3899], ["O", 0.4987, 0.3438, 0.3976], ["O", 0.7512, 0.3305, 0.622], ["O", 0.4912, 0.1068, 0.6002], ["Ti", 0.0863, 0.8114, 0.5148], ["Ti", 0.5416, 0.0109, 0.3504], ["H", 0.861, 0.3003, 0.2496], ["H", 0.953, 0.8062, 0.249], ["H", 0.6492, 0.1379, 0.2585], ["H", 0.4387, 0.6266, 0.2562], ["H", 0.5733, 0.9585, 0.884], ["H", 0.9524, 0.6429, 0.8728], ["H", 0.519, 0.1447, 0.8767], ["H", 0.8333, 0.735, 0.747]]}, "definitions": "The barrier for holes is the channel's valence edge less the insulator's, and that for electrons is the insulator's conduction edge less the channel's. By our own rule, the glass's valence edge passes over one filled level for every 20 anions, which in oxides usually puts it 0.2 to 0.7 eV under the highest, and with nitrogen can put it further. Its conduction edge passes over up to as many empty levels that are spread over fewer than ten atoms.", "run_times": ["r²SCAN and HSE06 on the channel in our DFT code, 2 runs (3 to 12 atoms): 24 to 45 s each on 16 vCPUs (AMD EPYC, Intel Xeon).", "melt, quench and vibrations of the glass with PET-MAD, 6 runs (106 atoms): 1,578 to 1,669 s each on 4 vCPUs (AMD EPYC).", "r²SCAN relaxation of the glass in our DFT code, 6 runs (106 atoms): 140 to 824 s each on 16 vCPUs (AMD EPYC, Intel Xeon).", "levels of the glass in our DFT code, once with HSE06 and twice with dielectric-dependent PBE0, 6 runs (106 atoms): 296 to 1,146 s each on 16 vCPUs (AMD EPYC, Intel Xeon).", "melt and quench of the film with PET-MAD, 16 runs (136 atoms): 1,655 to 2,268 s each on 4 vCPUs (AMD EPYC).", "relaxation of the sheet on the film with PET-MAD and D3, 16 runs (172 atoms): 374 to 688 s each on 4 vCPUs (AMD EPYC, Intel Xeon).", "r²SCAN+rVV10 relaxation of the stack in our DFT code, 16 runs (172 atoms): 77 to 213 s each on 16 vCPUs (AMD EPYC, Intel Xeon)."]}